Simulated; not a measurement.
{"material": "amorphous Zn₃₃In₂₉Ga₂₈Si₁₀ oxide", "family": "amorphous oxide semiconductors", "design": {"base": "Zn", "second": "In", "second_percent": 29, "third": "Ga", "third_percent": 28, "fourth": "Si", "fourth_percent": 10}, "nominal_atomic_percent": {"Ga": 11.74, "In": 12.16, "O": 58.07, "Si": 4.19, "Zn": 13.84}, "method": "One cell of this glass, which learned potentials quenched from the melt and DFT then relaxed. One cell's values scatter about the glass's. Springs kept the hot anions from pairing. So fast a quench leaves more disorder than a real glass has, and the composition may really crystallise or unmix. VASP then calculated the cells in r²SCAN+rVV10 at one k-point, without spin. A cell counts as relaxed if no force is over 0.15 eV/Å. A learned potential proposes how the ions follow a strain or a field, and directions in which it slides are pinned. That can leave one cell's modulus a fifth too high. The moduli are Voigt's averages, an upper bound. Neighbours are counted within 1.32 times the cation's usual distance to its three nearest anions, and their means are over the cations. The mean bond length averages each kind of bond's median. The formation energy is from the elements' crystals and molecules, whose runs had their own cutoff and k-meshes, with no correction. The electrons' responses are plain r²SCAN's. ε∞ is from our DFT code, by perturbation theory on a 3×3×3 mesh, with the cells as VASP had relaxed them. The ions' part of κ is VASP's, with Born charges from a finite field at one k-point. The spectrum is VASP's, of independent electrons on a 3×3×3 mesh, with the empty bands raised by HSE06's shift. Tauc's line is fitted where α is 30,000 to 200,000 per cm, and no gap is given where it ends well below the cells' lowest transitions. The index is at 633 nm, from our DFT code's ε∞, with that spectrum's dispersion.", "check_against_measurements": {"summary": "Against measurements on dense films and bulk glasses of oxides and oxynitrides, this method's mean error, and its root-mean-square error in a change, were: density 1% low and 5% (45 cases); Young's modulus 18% low and 21% (29 cases); index 1% high and 3% (34 cases); dielectric constant κ 3% low and 37% (76 cases); Tauc gap 13% low and 23% (31 cases, and 1 with no value). Over amorphous materials of all sorts, they were 1% high and 2% for 50 bond lengths, and 1% high and 13% for 53 coordination numbers. No formation energy or thermal conductivity was compared. Those cases had ε∞ from VASP's finite field at one k-point, so the index and κ with our DFT code's ε∞ haven't been compared with measurements.", "properties": {"density": {"bar": "met", "least_change_taken_as_resolved": "12%"}, "Young's modulus": {"bar": "missed, with an error in a change of 21% (23% among films), against a bar of 11% and 64% for predicting no change", "least_change_taken_as_resolved": "26%"}, "refractive index": {"bar": "missed, with an error in a change of 4.1% among films, against a bar of 3.5% and 19% for predicting no change", "least_change_taken_as_resolved": "7%"}, "dielectric constant κ": {"bar": "missed, with an error in a change of 37% (45% among films), against a bar of 15% and 90% for predicting no change", "least_change_taken_as_resolved": "57%"}, "mean bond length": {"bar": "missed, with an error in a change of 2.7% among films, against a bar of 2% and 22% for predicting no change", "least_change_taken_as_resolved": "4%"}, "mean coordination number": {"bar": "missed, with an error in a change of 13% (15% among films), against a bar of 10% and 69% for predicting no change", "least_change_taken_as_resolved": "17%"}}}, "atoms_in_the_cell": {"Ga": 12, "In": 12, "O": 58, "Si": 4, "Zn": 14}, "density_g_per_cm3": 5.59, "youngs_modulus_gpa": 96.843, "mean_coordination": 4.69, "mean_bond_length_angstrom": 1.983, "formation_energy_ev_per_atom": -1.922, "static_dielectric_constant": 13.884, "refractive_index": 1.995, "bulk_modulus_gpa": 93.574, "shear_modulus_gpa": 36.476, "electronic_dielectric_constant": 3.824, "hse06_gap_between_levels_at_gamma_ev": 2.966, "failures": [], "structure_from_the_learned_potential": {"cubic_cell_side_angstrom": 10.766, "positions_angstrom": {"Ga": [[5.379, 8.026, 9.428], [4.647, 5.178, 8.376], [5.677, 5.001, 4.019], [10.147, 0.42, 9.203], [9.248, 9.155, 1.045], [1.894, 6.735, 0.714], [1.482, 9.48, 1.919], [3.21, 8.001, 7.124], [4.603, 1.343, 3.225], [1.194, 1.728, 0.67], [6.852, 7.679, 1.322], [7.825, 7.562, 4.46]], "In": [[7.176, 2.215, 5.304], [3.16, 7.514, 4.098], [6.771, 0.134, 0.484], [10.75, 7.904, 6.513], [3.494, 3.052, 5.836], [1.379, 1.514, 3.79], [8.103, 4.627, 7.781], [2.565, 4.463, 2.72], [4.687, 2.339, 0.382], [1.415, 5.437, 7.957], [10.221, 6.937, 2.836], [3.555, 0.247, 8.946]], "O": [[6.84, 8.912, 5.207], [2.816, 1.828, 10.326], [0.768, 6.124, 10.094], [1.393, 10.728, 8.821], [10.589, 5.738, 6.719], [6.039, 0.764, 4.207], [2.998, 9.128, 2.878], [4.079, 6.977, 8.631], [7.71, 2.839, 8.868], [8.892, 0.815, 5.202], [1.847, 0.502, 1.843], [7.56, 8.945, 0.072], [9.606, 7.496, 4.829], [2.995, 1.555, 7.206], [1.922, 3.474, 4.488], [1.153, 3.652, 8.899], [5.976, 6.811, 10.75], [4.645, 4.105, 9.896], [5.399, 3.477, 5.061], [1.558, 6.563, 2.555], [1.58, 7.631, 8.007], [9.19, 5.11, 9.472], [0.715, 0.398, 5.475], [10.559, 9.022, 2.38], [8.506, 3.681, 6.057], [6.537, 8.507, 8.023], [1.297, 3.511, 1.259], [6.753, 2.342, 0.899], [6.313, 4.666, 2.205], [9.76, 9.706, 7.023], [7.829, 2.754, 3.318], [3.29, 1.036, 4.504], [9.583, 7.148, 0.62], [10.501, 1.807, 2.647], [5.65, 1.148, 9.508], [10.178, 1.4, 7.563], [8.118, 10.446, 2.08], [8.714, 3.991, 1.153], [6.87, 6.062, 4.929], [3.294, 4.693, 7.212], [10.198, 5.007, 3.482], [1.936, 8.507, 5.606], [6.606, 1.049, 7.07], [8.081, 0.292, 9.24], [5.64, 8.556, 2.358], [4.593, 9.511, 10.191], [4.301, 7.296, 5.841], [9.633, 7.544, 8.72], [6.31, 5.565, 7.749], [2.011, 8.524, 0.368], [4.94, 0.46, 1.562], [3.984, 9.759, 7.224], [3.137, 5.406, 0.732], [10.415, 1.778, 10.428], [4.049, 2.895, 2.336], [10.187, 9.707, 10.299], [4.059, 5.709, 3.518], [8.112, 7.504, 2.631]], "Si": [[7.022, 1.403, 8.6], [10.039, 0.367, 6.259], [9.92, 6.504, 9.936], [7.404, 3.437, 1.924]], "Zn": [[5.077, 5.294, 0.706], [9.235, 3.27, 10.2], [8.296, 8.945, 8.817], [4.189, 9.381, 1.346], [2.604, 10.567, 5.954], [8.912, 0.992, 3.227], [6.548, 9.845, 3.484], [9.849, 4.758, 5.252], [10.293, 3.653, 2.223], [1.051, 8.888, 9.447], [2.415, 3.952, 10.302], [5.983, 9.931, 6.649], [6.071, 7.063, 6.502], [1.305, 1.975, 8.031]]}}, "structure_relaxed_by_dft": {"cubic_cell_side_angstrom": 10.74, "positions_angstrom": {"Ga": [[5.427, 7.99, 9.402], [4.645, 5.154, 8.346], [5.669, 4.985, 4.032], [10.131, 0.424, 9.163], [9.214, 9.14, 1.023], [1.917, 6.749, 0.721], [1.492, 9.485, 1.963], [3.216, 7.974, 7.121], [4.543, 1.305, 3.217], [1.167, 1.738, 0.691], [6.856, 7.607, 1.313], [7.816, 7.546, 4.466]], "In": [[7.153, 2.202, 5.285], [3.19, 7.513, 4.097], [6.706, 0.096, 0.442], [10.72, 7.878, 6.519], [3.481, 3.039, 5.822], [1.338, 1.53, 3.808], [8.156, 4.655, 7.712], [2.53, 4.474, 2.741], [4.649, 2.327, 0.4], [1.398, 5.417, 7.935], [10.216, 6.945, 2.842], [3.558, 0.264, 8.919]], "O": [[6.81, 8.899, 5.18], [2.788, 1.808, 10.308], [0.786, 6.131, 10.078], [1.388, 10.698, 8.78], [10.519, 5.689, 6.711], [5.998, 0.75, 4.199], [3.019, 9.144, 2.909], [4.081, 6.959, 8.623], [7.683, 2.869, 8.81], [8.857, 0.794, 5.171], [1.855, 0.533, 1.875], [7.524, 8.894, 0.045], [9.604, 7.516, 4.825], [2.997, 1.559, 7.204], [1.877, 3.482, 4.51], [1.131, 3.65, 8.892], [6.007, 6.735, 10.692], [4.589, 4.072, 9.864], [5.394, 3.466, 5.081], [1.577, 6.596, 2.568], [1.574, 7.6, 7.994], [9.192, 5.086, 9.448], [0.7, 0.37, 5.462], [10.526, 9.03, 2.374], [8.518, 3.636, 6.02], [6.549, 8.488, 7.977], [1.291, 3.528, 1.258], [6.718, 2.329, 0.893], [6.287, 4.661, 2.208], [9.715, 9.684, 7.038], [7.812, 2.747, 3.307], [3.251, 1.047, 4.523], [9.567, 7.139, 0.622], [10.457, 1.809, 2.628], [5.612, 1.177, 9.463], [10.146, 1.414, 7.529], [8.067, 10.408, 2.045], [8.669, 4.003, 1.138], [6.887, 6.027, 4.941], [3.274, 4.688, 7.181], [10.254, 5.008, 3.455], [1.933, 8.473, 5.598], [6.584, 1.051, 7.041], [8.048, 0.315, 9.225], [5.609, 8.482, 2.33], [4.646, 9.5, 10.153], [4.318, 7.28, 5.833], [9.605, 7.499, 8.672], [6.322, 5.531, 7.739], [2.055, 8.551, 0.388], [4.902, 0.443, 1.553], [3.978, 9.735, 7.219], [3.143, 5.405, 0.759], [10.365, 1.771, 10.413], [4.014, 2.891, 2.353], [10.149, 9.662, 10.238], [4.037, 5.68, 3.556], [8.106, 7.461, 2.635]], "Si": [[6.996, 1.427, 8.568], [9.996, 0.364, 6.243], [9.902, 6.483, 9.912], [7.37, 3.428, 1.914]], "Zn": [[5.069, 5.259, 0.699], [9.172, 3.25, 10.161], [8.31, 8.947, 8.76], [4.158, 9.33, 1.317], [2.583, 10.526, 5.952], [8.873, 0.964, 3.194], [6.496, 9.806, 3.449], [9.882, 4.672, 5.207], [10.244, 3.657, 2.186], [1.068, 8.868, 9.434], [2.409, 3.954, 10.282], [5.956, 9.922, 6.613], [6.083, 7.045, 6.507], [1.304, 1.985, 8.015]]}}, "run_times": ["r²SCAN response to a field in our DFT code, 4 runs (100 to 103 atoms): 26 to 30 s each on one H100."]}